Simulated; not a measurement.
{"series": "added HBr (1 for each (1×1) cell), on bare (100) faces of the class: group IV", "what_changes": "the material, and with it the slab's cell and thickness", "about": "These values are gathered from the members' own records, and the series may have further members that aren't given here. A pair of members is compared in the methods that have both. The methods disagree on it if two put it in opposite orders, each by more than any stated margin, and it's otherwise too close to tell if one is within that margin. Signs are counted likewise. A percentage is null where the mean size is within the margin. Agreement between methods doesn't show that they're right.", "quantities": [{"quantity": "the mean energy of HBr(g) → HBr(surface, split or whole), in eV", "methods_and_checks": ["r²SCAN+rVV10, on the lowest structures that a search on learned potentials and DFT's relaxations found. A mean or a change counts from the starting surface. RPBE, rev-vdW-DF2 and HSE06 are single points on the r²SCAN+rVV10 structures and lattice, and of those only rev-vdW-DF2 has dispersion. The cell keeps the untreated lattice, so a modified layer can be strained. Energies have no zero-point, thermal or spin–orbit terms, and none is a barrier. Against measurements, r²SCAN+rVV10 overbound atoms on metals by a mean 12% of their bonds (28% for halogens), where RPBE erred by 5%, and its shifts of levels were off by 38%. Both missed our marks. No binding energy was checked on a semiconductor."], "members": [{"member": "bare Ge(100), with buckled dimers (p(2×2)), at 6.3 per nm²", "note": "Back bonds broken in the cell: 6. Added atoms that lie beneath a neighbour: 0. Atoms other than H, N, O, S and halogens that lie over 1.2 Å from the starting places that they best match: 2 Ge (up to 4.7 Å; 2 lifted by over 1.5 Å, and at most 2.9). Still whole: 0 of the 8 HBr. New bonds among the surface's own atoms: 2 Ge–Ge.", "r²SCAN+rVV10": -1.4, "RPBE": -0.75, "rev-vdW-DF2": -1.15, "HSE06": -1.13}, {"member": "bare Si(100), with buckled dimers (p(2×2)), at 6.8 per nm²", "note": "Back bonds broken in the cell: 6. Added atoms that lie beneath a neighbour: 0. Atoms other than H, N, O, S and halogens that lie over 1.2 Å from the starting places that they best match: 2 Si (up to 4.5 Å; 2 lifted by over 1.5 Å, and at most 2.8). Still whole: 0 of the 8 HBr. New bonds among the surface's own atoms: 2 Si–Si.", "r²SCAN+rVV10": -1.97, "RPBE": -1.33, "rev-vdW-DF2": -1.79, "HSE06": -1.71}], "agreement": {"margin": 0.03, "all methods": {"on_each_member's_sign": {"agree": 2, "disagree": 0}, "on_each_pair's_order": {"agree": 1, "disagree": 0}}, "RPBE against r²SCAN+rVV10": {"on_each_member's_sign": {"agree": 2, "disagree": 0}, "on_each_pair's_order": {"agree": 1, "disagree": 0}, "mean_difference": 0.645, "mean_absolute_difference_as_percent_of_the_mean_size": 38.3, "mean_absolute_difference_in_changes_between_members_as_percent_of_their_mean_size": 1.8}, "rev-vdW-DF2 against r²SCAN+rVV10": {"on_each_member's_sign": {"agree": 2, "disagree": 0}, "on_each_pair's_order": {"agree": 1, "disagree": 0}, "mean_difference": 0.215, "mean_absolute_difference_as_percent_of_the_mean_size": 12.8, "mean_absolute_difference_in_changes_between_members_as_percent_of_their_mean_size": 12.3}, "HSE06 against r²SCAN+rVV10": {"on_each_member's_sign": {"agree": 2, "disagree": 0}, "on_each_pair's_order": {"agree": 1, "disagree": 0}, "mean_difference": 0.265, "mean_absolute_difference_as_percent_of_the_mean_size": 15.7, "mean_absolute_difference_in_changes_between_members_as_percent_of_their_mean_size": 1.8}}}, {"quantity": "the rise of the vacuum level over the slab's inside, in eV", "methods_and_checks": ["r²SCAN+rVV10, on the lowest structures that a search on learned potentials and DFT's relaxations found. A mean or a change counts from the starting surface. RPBE, rev-vdW-DF2 and HSE06 are single points on the r²SCAN+rVV10 structures and lattice, and of those only rev-vdW-DF2 has dispersion. The cell keeps the untreated lattice, so a modified layer can be strained. Energies have no zero-point, thermal or spin–orbit terms, and none is a barrier. Against measurements, r²SCAN+rVV10 overbound atoms on metals by a mean 12% of their bonds (28% for halogens), where RPBE erred by 5%, and its shifts of levels were off by 38%. Both missed our marks. No binding energy was checked on a semiconductor. A rebuilt layer's shift of levels depends on the structure that its search ended in, which all the methods share. In 76 such layers a second search moved it by a mean 22% (0.24 eV) in r²SCAN+rVV10, and by up to 2 eV, with a change of sign. It moved 78 plain overlayers' shifts by a mean 4%, and seven of those by 0.05 to 0.5 eV."], "members": [{"member": "bare Ge(100), with buckled dimers (p(2×2)), at 6.3 per nm²", "r²SCAN+rVV10": 0.91, "RPBE": 0.95, "rev-vdW-DF2": 0.96, "HSE06": 1.02}, {"member": "bare Si(100), with buckled dimers (p(2×2)), at 6.8 per nm²", "r²SCAN+rVV10": 0.4, "RPBE": 0.39, "rev-vdW-DF2": 0.42, "HSE06": 0.47}], "agreement": {"margin": 0.03, "all methods": {"on_each_member's_sign": {"agree": 2, "disagree": 0}, "on_each_pair's_order": {"agree": 1, "disagree": 0}}, "RPBE against r²SCAN+rVV10": {"on_each_member's_sign": {"agree": 2, "disagree": 0}, "on_each_pair's_order": {"agree": 1, "disagree": 0}, "mean_difference": 0.015, "mean_absolute_difference_as_percent_of_the_mean_size": 3.8, "mean_absolute_difference_in_changes_between_members_as_percent_of_their_mean_size": 9.8}, "rev-vdW-DF2 against r²SCAN+rVV10": {"on_each_member's_sign": {"agree": 2, "disagree": 0}, "on_each_pair's_order": {"agree": 1, "disagree": 0}, "mean_difference": 0.035, "mean_absolute_difference_as_percent_of_the_mean_size": 5.3, "mean_absolute_difference_in_changes_between_members_as_percent_of_their_mean_size": 5.9}, "HSE06 against r²SCAN+rVV10": {"on_each_member's_sign": {"agree": 2, "disagree": 0}, "on_each_pair's_order": {"agree": 1, "disagree": 0}, "mean_difference": 0.09, "mean_absolute_difference_as_percent_of_the_mean_size": 13.7, "mean_absolute_difference_in_changes_between_members_as_percent_of_their_mean_size": 7.8}}}]}